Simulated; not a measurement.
{"formula": "C13H18N2O4", "space_group": "Cc", "property": "electric field gradients and quadrupole couplings", "method": {"name": "r²SCAN+rVV10", "program": "dft", "known_error": "In our tests on 74 crystals, 83 quadrupole couplings of various elements lay typically 10% from the measured ones, and within 25% four times in five, though small ones can be far off."}, "notes": ["The gradients are for atoms at rest. Vzz is the tensor's principal value of largest size. A coupling is the size of eQVzz/h, for the isotope's tabulated quadrupole moment Q (Stone, IAEA, INDC(NDS)-0833, 2021). A site's number counts its element's sites in the structure's order.", "Our tests had no ²H, and no ¹⁴N in a molecule. Where water or a CH₃, NH₃ or NH₄ group turns, a measured coupling is an average, and can be far smaller.", "The remaining notes are on the crystal's structure and ground state.", "In a crystal of molecules, the gap in r²SCAN+rVV10 was typically 35 to 45% narrower than by G₀W₀ in our tests."], "caution": "Some of these results are doubtful; see the notes after them.", "values": {"sites": {"C1": {"Vzz_1e21_V_per_m2": 2.05, "asymmetry": 0.11}, "C2": {"Vzz_1e21_V_per_m2": -2.71, "asymmetry": 0.87}, "C3": {"Vzz_1e21_V_per_m2": 3.87, "asymmetry": 0.09}, "C4": {"Vzz_1e21_V_per_m2": 1.91, "asymmetry": 0.65}, "C5": {"Vzz_1e21_V_per_m2": 0.58, "asymmetry": 0.38}, "C6": {"Vzz_1e21_V_per_m2": 3.26, "asymmetry": 0.33}, "C7": {"Vzz_1e21_V_per_m2": 2.81, "asymmetry": 0.08}, "C8": {"Vzz_1e21_V_per_m2": 3.25, "asymmetry": 0.12}, "C9": {"Vzz_1e21_V_per_m2": 2.81, "asymmetry": 0.13}, "C10": {"Vzz_1e21_V_per_m2": 2.22, "asymmetry": 0.54}, "C11": {"Vzz_1e21_V_per_m2": 3.25, "asymmetry": 0.12}, "C12": {"Vzz_1e21_V_per_m2": 3.87, "asymmetry": 0.39}, "C13": {"Vzz_1e21_V_per_m2": -3.24, "asymmetry": 0.63}, "H1": {"Vzz_1e21_V_per_m2": 2.88, "asymmetry": 0.19, "isotope": "2H", "quadrupole_coupling_size_MHz": 0.199, "highest_NQR_line_MHz": 0.159}, "H2": {"Vzz_1e21_V_per_m2": 3.24, "asymmetry": 0.12, "isotope": "2H", "quadrupole_coupling_size_MHz": 0.224, "highest_NQR_line_MHz": 0.175}, "H3": {"Vzz_1e21_V_per_m2": 2.86, "asymmetry": 0.04, "isotope": "2H", "quadrupole_coupling_size_MHz": 0.198, "highest_NQR_line_MHz": 0.15}, "H4": {"Vzz_1e21_V_per_m2": 2.81, "asymmetry": 0.09, "isotope": "2H", "quadrupole_coupling_size_MHz": 0.194, "highest_NQR_line_MHz": 0.15}, "H5": {"Vzz_1e21_V_per_m2": 2.74, "asymmetry": 0.03, "isotope": "2H", "quadrupole_coupling_size_MHz": 0.19, "highest_NQR_line_MHz": 0.143}, "H6": {"Vzz_1e21_V_per_m2": 3.09, "asymmetry": 0.1, "isotope": "2H", "quadrupole_coupling_size_MHz": 0.214, "highest_NQR_line_MHz": 0.166}, "H7": {"Vzz_1e21_V_per_m2": 3.29, "asymmetry": 0.14, "isotope": "2H", "quadrupole_coupling_size_MHz": 0.228, "highest_NQR_line_MHz": 0.179}, "H8": {"Vzz_1e21_V_per_m2": 2.8, "asymmetry": 0.05, "isotope": "2H", "quadrupole_coupling_size_MHz": 0.193, "highest_NQR_line_MHz": 0.147}, "H9": {"Vzz_1e21_V_per_m2": 2.82, "asymmetry": 0.06, "isotope": "2H", "quadrupole_coupling_size_MHz": 0.195, "highest_NQR_line_MHz": 0.149}, "H10": {"Vzz_1e21_V_per_m2": 2.78, "asymmetry": 0.03, "isotope": "2H", "quadrupole_coupling_size_MHz": 0.192, "highest_NQR_line_MHz": 0.146}, "H11": {"Vzz_1e21_V_per_m2": 3.48, "asymmetry": 0.13, "isotope": "2H", "quadrupole_coupling_size_MHz": 0.24, "highest_NQR_line_MHz": 0.188}, "H12": {"Vzz_1e21_V_per_m2": 2.9, "asymmetry": 0.02, "isotope": "2H", "quadrupole_coupling_size_MHz": 0.2, "highest_NQR_line_MHz": 0.151}, "H13": {"Vzz_1e21_V_per_m2": 2.8, "asymmetry": 0.06, "isotope": "2H", "quadrupole_coupling_size_MHz": 0.194, "highest_NQR_line_MHz": 0.149}, "H14": {"Vzz_1e21_V_per_m2": 2.88, "asymmetry": 0.04, "isotope": "2H", "quadrupole_coupling_size_MHz": 0.199, "highest_NQR_line_MHz": 0.151}, "H15": {"Vzz_1e21_V_per_m2": 2.8, "asymmetry": 0.08, "isotope": "2H", "quadrupole_coupling_size_MHz": 0.193, "highest_NQR_line_MHz": 0.149}, "H16": {"Vzz_1e21_V_per_m2": 1.94, "asymmetry": 0.26, "isotope": "2H", "quadrupole_coupling_size_MHz": 0.134, "highest_NQR_line_MHz": 0.109}, "H17": {"Vzz_1e21_V_per_m2": 2.71, "asymmetry": 0.23, "isotope": "2H", "quadrupole_coupling_size_MHz": 0.187, "highest_NQR_line_MHz": 0.151}, "H18": {"Vzz_1e21_V_per_m2": 2.92, "asymmetry": 0.07, "isotope": "2H", "quadrupole_coupling_size_MHz": 0.202, "highest_NQR_line_MHz": 0.155}, "O1": {"Vzz_1e21_V_per_m2": -12.0, "asymmetry": 0.86, "isotope": "17O", "quadrupole_coupling_size_MHz": 7.4, "highest_NQR_line_MHz": 2.0}, "O2": {"Vzz_1e21_V_per_m2": -13.2, "asymmetry": 0.75, "isotope": "17O", "quadrupole_coupling_size_MHz": 8.19, "highest_NQR_line_MHz": 2.26}, "O3": {"Vzz_1e21_V_per_m2": -12.1, "asymmetry": 0.72, "isotope": "17O", "quadrupole_coupling_size_MHz": 7.49, "highest_NQR_line_MHz": 2.07}, "O4": {"Vzz_1e21_V_per_m2": -13.0, "asymmetry": 0.52, "isotope": "17O", "quadrupole_coupling_size_MHz": 8.04, "highest_NQR_line_MHz": 2.3}, "N1": {"Vzz_1e21_V_per_m2": -6.41, "asymmetry": 0.56, "Vzz_axis": "at 86° to the line to its nearest atom, an H", "isotope": "14N", "quadrupole_coupling_size_MHz": 3.17, "highest_NQR_line_MHz": 2.82}, "N2": {"Vzz_1e21_V_per_m2": 3.66, "asymmetry": 0.81, "Vzz_axis": "at 87° to the line to its nearest atom, an H", "isotope": "14N", "quadrupole_coupling_size_MHz": 1.81, "highest_NQR_line_MHz": 1.72}}}, "structure": {"cell": {"a": 11.342, "b": 12.901, "c": 8.939, "beta": 96.65}, "sites": [["C", "4a", 0, 0.0426, 0], ["C", "4a", -0.0031, 0.2457, 0.107], ["C", "4a", 0.0507, 0.1236, 0.9235], ["C", "4a", 0.0488, 0.2237, 0.9741], ["C", "4a", 0.1918, 0.1784, 0.5881], ["C", "4a", 0.2388, 0.1881, 0.4387], ["C", "4a", 0.2396, 0.2843, 0.3673], ["C", "4a", 0.2826, 0.2944, 0.2291], ["C", "4a", 0.2834, 0.1021, 0.3684], ["C", "4a", 0.3267, 0.2085, 0.1588], ["C", "4a", 0.3271, 0.1122, 0.2304], ["C", "4a", 0.3713, 0.2185, 0.0087], ["C", "4a", 0.4504, 0.4335, 0.6277], ["H", "4a", 0.0278, 0.4014, 0.1178], ["H", "4a", 0.0253, 0.433, 0.5303], ["H", "4a", 0.0912, 0.1067, 0.8224], ["H", "4a", 0.0858, 0.2872, 0.9153], ["H", "4a", 0.0955, 0.1897, 0.5759], ["H", "4a", 0.1337, 0.456, 0.6572], ["H", "4a", 0.1654, 0.4765, 0.9132], ["H", "4a", 0.2114, 0.1021, 0.6375], ["H", "4a", 0.206, 0.3519, 0.4207], ["H", "4a", 0.23, 0.2373, 0.6675], ["H", "4a", 0.2594, 0.3937, 0.8821], ["H", "4a", 0.281, 0.3694, 0.1743], ["H", "4a", 0.2861, 0.0268, 0.4232], ["H", "4a", 0.3618, 0.0452, 0.1769], ["H", "4a", 0.408, 0.4895, 0.6941], ["H", "4a", 0.4172, 0.3197, 0.7819], ["H", "4a", 0.4585, 0.1515, 0.7682], ["H", "4a", 0.4987, 0.4633, 0.9609], ["O", "4a", 0.0925, 0.4798, 0.5599], ["O", "4a", 0.205, 0.4452, 0.8322], ["O", "4a", 0.3679, 0.3073, 0.9468], ["O", "4a", 0.4107, 0.139, 0.9495], ["N", "4a", -0.0104, 0.3395, 0.1653], ["N", "4a", 0.4511, 0.335, 0.6792]], "relaxed_in": "r²SCAN+rVV10", "starting_structure": "a measured one from the Crystallography Open Database"}, "ground_state": {"method": "r²SCAN+rVV10", "program": "dft", "energy_above_hull_meV_per_atom": 116, "magnetic_order": "none"}, "notes_on_the_results": {"notes": ["By Löwdin's projections, N1's p orbital along the axis of Vzz holds 1.62 electrons, and the two across it 1.30 each on average; N2's p orbital along the axis of Vzz holds 1.18 electrons, and the two across it 1.40 each on average. These counts move charge from anions to cations, so they compare only between sites with like neighbours, and to about 0.03 electron. In our tests such counts followed large changes of a gradient, but not always those of about 10%.", "Where the asymmetry is near 1, Vzz's sign and axis say little.", "The remaining notes are on the crystal's structure and ground state.", "Its volume ends 9% smaller and its cell's a ends 7% shorter than in the measured structure from which it began. The calculation leaves out thermal and zero-point expansion."]}, "run_times": {"this_property": ["r²SCAN+rVV10 single point with electric field gradients (74 atoms, 75 k-points): 26 s on 16 vCPUs (AMD EPYC).", "r²SCAN+rVV10 single point (74 atoms, 75 k-points): 62 s on 16 vCPUs (AMD EPYC).", "Together these used 23 vCPU-minutes."]}}